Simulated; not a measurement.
{"formula": "GaSnF4", "space_group": "C2/m", "property": "Mössbauer parameters", "of": {"nucleus": "119Sn"}, "method": {"name": "r²SCAN", "program": "dft", "known_error": "In our tests its isomer shifts missed 27 measured ones by 0.12 mm/s on average, and its splittings were typically a quarter off, and too large for tin(II)."}, "notes": ["The parameters are for atoms at rest. Velocities are for the γ ray of 23.87 keV. The splitting has the sign of eQVzz, for the excited level's tabulated quadrupole moment Q of −132 mb (Stone, IAEA, INDC(NDS)-0833, 2021).", "The isomer shift is against CaSnO₃ or SnO₂, from the density at the nucleus by a straight line that is fitted to the measured shifts of 27 sites. How well it ranks similar crystals hasn't been tested.", "Spin–orbit coupling is left out, which can move the gradients at and beside Sn. In our tests it moved some heavy elements' by next to nothing, and Bi's in Bi₂Se₃ by over half.", "The remaining notes are on the crystal's structure and ground state.", "The gap of a halide in r²SCAN is typically 25 to 35% too narrow, by our tests."], "structure": {"cell": {"a": 14.558, "b": 4.039, "c": 7.294, "beta": 116.92}, "sites": [["Ga", "4i", 0.0115, 0, 0.1753], ["Sn", "4i", 0.2409, 0, 0.764], ["F", "4i", 0.0876, 0, 0.7271], ["F", "4i", 0.1388, 0, 0.4056], ["F", "4i", 0.2751, 0, 0.1202], ["F", "4i", 0.4887, 0, 0.7911]], "relaxed_in": "r²SCAN", "starting_structure": "a calculated one from the Alexandria database"}, "values": {"sites": {"Sn": {"isomer_shift_mm_per_s": 3.86, "quadrupole_splitting_mm_per_s": 1.24, "Vzz_1e21_V_per_m2": -14.5, "asymmetry": 0.41, "Vzz_axis": "at 15° to its shortest bond (to F)"}}}, "ground_state": {"method": "r²SCAN", "program": "dft", "energy_above_hull_meV_per_atom": 126, "magnetic_order": "none"}, "notes_on_the_results": {"notes": ["By Löwdin's projections, Sn's valence shell holds 1.78 s and 1.03 p electrons, of which the p orbital along the axis of Vzz holds 0.44 electrons, and the two across it 0.30 each on average. These counts move charge from anions to cations, so they compare only between sites with like neighbours, and to about 0.03 electron. In our tests an imbalance of under 0.2 electron followed the gradient poorly. In a few test crystals an s electron was worth about +3.6 mm/s of shift, and a p electron −0.4."]}, "run_times": {"this_property": ["r²SCAN single point with electric field gradients (12 atoms, 200 k-points): 17 s on 4 vCPUs (AMD EPYC).", "r²SCAN single point (12 atoms, 200 k-points): 20 s on 4 vCPUs (AMD EPYC).", "Together these used 2.5 vCPU-minutes."]}}